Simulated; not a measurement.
{"formula": "CuAuSe2S2", "space_group": "P2_1/m", "property": "electric field gradients and quadrupole couplings", "method": {"name": "r²SCAN", "program": "dft", "known_error": "These runs use's own PAW data, which differ from the ground state's."}, "notes": ["The gradients are for atoms at rest. Vzz is the tensor's principal value of largest size. A coupling is the size of eQVzz/h, for the isotope's tabulated quadrupole moment Q (Stone, IAEA, INDC(NDS)-0833, 2021). A site's number counts its element's sites in the structure's order.", "Spin–orbit coupling is left out, which can move the gradients at and beside Au. In our tests it moved some heavy elements' by next to nothing, and Bi's in Bi₂Se₃ by over half.", "The remaining notes are on the crystal's structure and ground state.", "r²SCAN puts Cu's and Ag's filled d levels too high, so such a compound's gap is typically 0.6 to 1.1 eV too narrow, and can close."], "caution": "Some of these results are doubtful; see the notes after them.", "values": {"sites": {"Cu": {"Vzz_1e21_V_per_m2": -2.73, "asymmetry": 0.4, "isotope": "63Cu", "quadrupole_coupling_size_MHz": 14.5, "highest_NQR_line_MHz": 7.46}, "Au": {"Vzz_1e21_V_per_m2": 25.0, "asymmetry": 0.24, "Vzz_axis": "at 89° to its shortest bond (to S)", "isotope": "197Au", "quadrupole_coupling_size_MHz": 330, "highest_NQR_line_MHz": 167}, "Se": {"Vzz_1e21_V_per_m2": 45.7, "asymmetry": 0.82}, "S1": {"Vzz_1e21_V_per_m2": -21.7, "asymmetry": 0.49, "isotope": "33S", "quadrupole_coupling_size_MHz": 36.4, "highest_NQR_line_MHz": 18.9}, "S2": {"Vzz_1e21_V_per_m2": -14.3, "asymmetry": 0.31, "isotope": "33S", "quadrupole_coupling_size_MHz": 23.9, "highest_NQR_line_MHz": 12.2}}}, "structure": {"cell": {"a": 4.376, "b": 7.243, "c": 7.947, "beta": 92.81}, "sites": [["Cu", "2e", 0.4926, 0.25, 0.34], ["Au", "2a", 0, 0, 0], ["Se", "4f", 0.1118, 0.5031, 0.3101], ["S", "2e", 0.5849, 0.25, 0.6278], ["S", "2e", 0.6802, 0.25, 0.0744]], "relaxed_in": "r²SCAN", "starting_structure": "a calculated one from the Open Quantum Materials Database"}, "ground_state": {"method": "r²SCAN", "program": "dft", "energy_above_hull_meV_per_atom": 42, "magnetic_order": "none"}, "notes_on_the_results": {"notes": ["By Löwdin's projections in the DFT code, Au's d orbitals hold 9.44 electrons, and dxy + dx²−y² − (dxz + dyz)/2 − dz² is −0.38, with z along the axis of Vzz. These counts move charge from anions to cations, so they compare only between sites with like neighbours, and to about 0.03 electron. A positive imbalance makes Vzz more positive, but uneven p orbitals, which aren't counted, often outweigh it.", "The gradient at Au is less sure than the known error says. Those of linear gold(I) were 11 to 38% too small, and those of square-planar gold(III) up to 1.9 mm/s off, most of all where the measured one is near zero.", "Where the asymmetry is near 1, Vzz's sign and axis say little."]}, "run_times": {"this_property": ["r²SCAN single point with electric field gradients (12 atoms, 160 k-points): 28 s on 4 vCPUs (Intel Xeon).", "r²SCAN single point (12 atoms, 160 k-points): 73 s on 4 vCPUs (AMD EPYC).", "Together these used 6.7 vCPU-minutes."]}}